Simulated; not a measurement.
{"formula": "TmAgSn", "space_group": "P6_3mc", "property": "phonon-limited electrical resistivity", "method": {"name": "Harmonic phonons and their coupling to the electrons by linear response in r²SCAN, without spin–orbit coupling, and then the Boltzmann equation, whose result our own script scales to the converged plasma energy", "program": "our DFT code", "known_error": "In our tests it gave 0.35 to 1.6 times the measured resistivities of 37 compounds, and typically 0.85 times, but no crystal in those tests has 4f moments."}, "notes": ["The mesh of phonons stands for a supercell 14 Å wide. The electrons' smearing of 0.4 eV, with which the phonons were calculated, can hide a weak charge-density wave. For the sums over the Fermi surface, the phonons and their coupling were interpolated onto a much denser mesh.", "The resistivity that is given without an axis is the inverse of the conductivity's mean over directions, the mean free path is a mean too, and the plasma energy a root mean square.", "The 4f moments of Tm, which would scatter the carriers too, are left out.", "In our tests on 20 superconductors, λ in r²SCAN was typically 1.5 times the value inferred from experiment.", "The remaining notes are on the crystal's structure and ground state.", "Tm is calculated as trivalent, with its 4f electrons held in the core, so their moment and levels are left out. Its PAW file is pslibrary's, regenerated with an added f projector that was set by agreement with VASP.", "The ground state's values with spin–orbit coupling are our DFT code's without it, plus the changes that VASP finds in r²SCAN, since our DFT code can't add it with our PAW files that hold 4f electrons in the core."], "caution": "Some of these results are doubtful; see the notes after them.", "structure": {"cell": {"a": 4.663, "c": 7.334}, "sites": [["Tm", "2a", 0, 0, 0], ["Ag", "2b", "1/3", "2/3", 0.1782], ["Sn", "2b", "1/3", "2/3", 0.7788]], "relaxed_in": "r²SCAN", "starting_structure": "a calculated one from the Materials Project"}, "values": {"resistivity_300K_microohm_cm": 28, "resistivity_by_axis_300K_microohm_cm": {"a": 22, "c": 63}, "resistivity_rise_300K_percent_per_K": 0.35, "resistivity_77K_microohm_cm": 5.5, "resistivity_of_8nm_wire_along_best_of_three_axes_300K_microohm_cm": 74, "current_weighted_mean_free_path_300K_nm": 27, "drude_lifetime_300K_fs": 41, "electronic_thermal_conductivity_by_wiedemann_franz_300K_W_per_m_K": 26, "plasma_energy_eV": 2.1, "plasma_energy_by_axis_eV": {"a": 2.3, "c": 1.4}, "root_mean_square_fermi_speed_1e6_m_per_s": 0.56, "states_of_both_spins_at_fermi_level_per_eV_per_atom": 0.12, "electron_phonon_coupling_lambda": 0.09, "transport_electron_phonon_coupling": 0.1, "phonon_energy_below_which_half_of_the_transport_coupling_lies_meV": 11, "phonon_energy_below_which_half_of_the_resistivity_at_77K_lies_meV": 10}, "ground_state": {"method": "r²SCAN", "program": "our DFT code", "energy_above_hull_meV_per_atom": 0, "magnetic_order_without_4f_moments": "none"}, "notes_on_the_results": {"notes": ["In μΩ cm, the resistivity is 1207 times the transport coupling, λ_tr, over the square of the plasma energy in eV, times 0.98 for how fully 300 K excites the phonons, and times 0.98 for the rest: the current favours the states that scatter least, and the bands change within kT of the Fermi level. The rise with temperature and the value at 77 K are by Ziman's formula, which at 77 K lay 10 to 80% above the full Boltzmann equation in our tests.", "The wire is a square one along a, the best of three directions at right angles, whose walls scatter every electron diffusely. Wires in other directions may differ: in our two tests on cubic metals, they gave up to 7% more in NiAl, and about twice as much in ReO₃.", "The mean free path isn't scaled to the converged plasma energy, and its convergence with the mesh for the Fermi surface wasn't checked. With an eighth of the points on the mesh for the Fermi surface, the resistivity comes out 6% lower, and changes by up to 6% along single directions, and the wire's differs by 1%. That is usually mostly the coarser mesh's own error, and no error bar. The full mesh's density of states is within 3% of the converged one. The phonons' own mesh wasn't refined. At q = (0.5, 0, 0) and q = (0.5, 0, 0.5) in the reciprocal axes of the cell that is given, where a distortion would double the primitive cell, the phonons are merely interpolated, so an instability there could be missed.", "The remaining notes are on the crystal's structure and ground state.", "Only estimates put some other structures of this formula higher, so one may still be lower. They rest partly on a stored DFT result in VASP's r²SCAN, shifted by a fit to the scale of our DFT code's r²SCAN, and partly on structures that a learned potential relaxed, and DFT didn't."]}, "run_times": {"this_property": ["Our DFT code, r²SCAN single point, 2 runs (6 atoms): 11 s (75 k-points) and 22 s (847 k-points) on 4 vCPUs (Intel Xeon).", "Our DFT code, r²SCAN relaxation (6 atoms, 320 k-points, 3 steps): 14 s on 4 vCPUs (Intel Xeon).", "Our DFT code, r²SCAN DFPT electron–phonon coupling with its ground state, Boltzmann resistivity and Eliashberg equations (6 atoms, 144 k-points, 18-point q-mesh, 3,888-point fine k- and q-mesh): 18 min on 16 vCPUs (AMD EPYC).", "Together these used 4.9 vCPU-hours."]}}